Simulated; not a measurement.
{"formula": "ScAg2", "space_group": "I4/mmm", "property": "relaxed structure and ground state", "method": {"name": "r²SCAN+rVV10", "program": "dft", "in_general": "The crystal is relaxed with density functional theory in a plane-wave PAW code, using r²SCAN+rVV10, with spin. That is r²SCAN, a meta-GGA functional, with the nonlocal rVV10 term for dispersion forces. DFT starts from a learned potential's guess (PET-MAD or PET-OMat) where that lies near the starting structure, and from the starting structure too where the guess goes far. A few collinear magnetic orders are tried wherever a moment survives, and the relaxation keeps the starting symmetry unless such an order lowers it. All this is at 0 K, for perfectly ordered crystals, without zero-point energy, spin–orbit coupling or a Hubbard U."}, "structure": {"cell": {"a": 3.515, "c": 8.875}, "sites": [["Sc", "2a", 0, 0, 0], ["Ag", "4e", 0, 0, 0.3329]], "relaxed_in": "r²SCAN+rVV10", "starting_structure": "a calculated one from the Materials Project", "before_relaxation": {"space_group": "I4/mmm", "cell": {"a": 3.538, "c": 8.926}, "sites": [["Sc", "2a", 0, 0, 0], ["Ag", "4e", 0, 0, 0.3334]]}}, "values": {"volume_Å3_per_atom": 18.27, "density_g_per_cm3": 7.9, "formation_energy_eV_per_atom": -0.293, "cohesive_energy_eV_per_atom": 3.81, "band_gap_eV": 0.0, "magnetic_order": "none"}, "notes_on_the_results": {"notes": ["Relaxed ScAg₂: space group I4/mmm, 3 atoms in the primitive cell, 18.27 Å³ per atom, 7.90 g/cm³", "Neighbours: Sc has 10 Ag (8 at 2.89 and 2 at 2.95 Å) and 4 Sc at 3.51 Å. Ag has 5 Ag (4 at 2.89 and 1 at 2.97 Å) and 5 Sc (4 at 2.89 and 1 at 2.95 Å).", "Formation energy: −0.293 eV per atom, from hcp Sc (space group P6_3/mmc, ferromagnetic in r²SCAN+rVV10, unlike the real metal; the moments lower it by about 40 meV per atom) and fcc Ag (space group Fm-3m).", "Magnetism: no moments. No lower state came from starting with parallel spins.", "Band gap (r²SCAN+rVV10): none, so it is a metal. The density of states at the Fermi level, averaged over about 0.1 eV, is 0.36 per eV per atom."]}, "run_times": {"this_calculation": ["r²SCAN+rVV10 single point, 4 runs (3 atoms): from 4 s to 5 s (both of those: 576 k-points, spin-polarised, light settings) on 4 vCPUs, summing to 18 s.", "r²SCAN+rVV10 relaxation, 2 runs (3 atoms): 8 s (864 k-points, 6 steps) and 17 s (4,000 k-points, 5 steps) on 4 vCPUs.", "r²SCAN+rVV10 single point with band energies (3 atoms, 864 k-points, bands at 348 k-points): 8 s on 4 vCPUs (Intel Xeon 6975P-C).", "Together these used 3.4 vCPU-minutes."]}}